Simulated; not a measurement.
{"formula": "ScIn2CrO6", "space_group": "R3", "property": "lattice thermal conductivity", "of": {"temperature_K": 300}, "method": {"name": "the phonons' Boltzmann equation with three-phonon, four-phonon and isotope scattering but none by spins, and wave-like tunnelling between branches, on forces from r²SCAN+U", "program": "The DFT code, phono3py 4.13 and FourPhonon 1.3, with our own scripts for the force constants", "known_error": "In our test of r²SCAN near 300 K on 44 crystals that are bonded in three dimensions, it lay typically 13% above single crystals' measured values and 50% above polycrystals', and one in ten was off by a factor of 2. None of those was a metal or a magnet, or held hydrogen."}, "notes": ["The conductivity is a mean over directions, for the perfect lattice as it is at 0 K, whether or not that survives to this temperature.", "The force constants were fitted to the forces in 70 randomly displaced supercells, with Born charges found by perturbation theory with PBEsol+U, on the crystal as relaxed in that, with a U of 2.8 eV on Cr.", "The strongest bonds set the cubic forces' share, which says little of a loosely held atom.", "The carriers' medians are weighted by the heat that each mode carries, and that of the free path needn't be the product of the other two. These medians follow whichever modes still carry the heat, so more scattering can raise them.", "Branches are counted from the lowest at each wavevector.", "The phonons' mesh has 1,089 wavevectors, and a listed mode's share of the heat is that of all its equivalent wavevectors together. The modes nearest Γ also stand for the longer waves that the mesh misses, so their shares, and those of the lowest frequencies, depend on the mesh.", "Tunnelling between branches is in the conductivity, and is left out of the shares of the heat and of the medians.", "The crystal is taken as perfectly ordered, and any mixing of its elements on one kind of site, as in a solid solution, would usually lower the conductivity, and greatly if their masses differ widely.", "An element's sites are numbered in the order in which the structure lists them.", "The heat capacity and the diffusivity too are the vibrations' alone.", "Wavevectors q are in the reciprocal axes of the conventional cell.", "The remaining notes are on the crystal's structure and ground state.", "In our tests on oxides, the gap in r²SCAN with a U missed measured ones by 0.5 eV on average, and was about as often too wide as too narrow.", "r²SCAN+U can choose the wrong magnetic order, or give one to a crystal that really has none."], "values": {"conductivity_W_per_m_K": 12, "conductivity_by_axis_W_per_m_K": {"a": 12, "b": 12, "c": 12}, "isotopically_pure_conductivity_W_per_m_K": 12, "conductivity_in_100_nm_grains_W_per_m_K": 6.0, "conductivity_by_axis_within_one_100_nm_grain_W_per_m_K": {"a": 6.0, "b": 6.0, "c": 6.2}, "frequency_below_which_heat_is_carried_in_100_nm_grains_cm-1": {"50%": 90, "90%": 239}, "percent_of_heat_by_the_lowest_three_branches_in_100_nm_grains": 79, "lattice_thermal_diffusivity_mm2_per_s": 4.4, "isochoric_heat_capacity_MJ_per_m3_K": 2.75, "heat_carriers": {"median_free_path_nm": 110, "median_speed_km_per_s": 3.5, "median_lifetime_ps": 24, "percent_of_heat_capacity_that_carries_half_the_heat": 0.48}, "frequency_below_which_heat_is_carried_cm-1": {"50%": 68, "90%": 130}, "percent_of_heat_by_frequency_cm-1": {"0 to 25": 5, "25 to 50": 30, "50 to 75": 24, "75 to 100": 21, "100 to 125": 10, "125 to 150": 2, "150 to 175": 1, "175 to 200": 0, "200 to 225": 1, "225 to 250": 2, "over 250": 4}, "percent_of_heat_by_branch": {"1": 28, "2": 28, "3": 33, "4": 1, "5": 1, "6": 1, "7 to 30": 7}, "modes_that_carry_the_most_heat": [{"branch": 3, "at": "q = (1/11, 0, 0)", "equivalent_wavevectors": 6, "frequency_cm-1": 48, "speed_km_per_s": 7.1, "lifetime_ps": 76, "percent_of_heat": 10.2}, {"branch": 1, "at": "q = (1/11, 0, 0)", "equivalent_wavevectors": 6, "frequency_cm-1": 24, "speed_km_per_s": 3.7, "lifetime_ps": 140, "percent_of_heat": 4.9}, {"branch": 3, "at": "q = (0, 0, 1/3)", "equivalent_wavevectors": 2, "frequency_cm-1": 50, "speed_km_per_s": 6.1, "lifetime_ps": 100, "percent_of_heat": 4.8}, {"branch": 1, "at": "q = (0, 1/11, 1/3)", "equivalent_wavevectors": 6, "frequency_cm-1": 37, "speed_km_per_s": 3.5, "lifetime_ps": 100, "percent_of_heat": 3.2}, {"branch": 3, "at": "q = (1/11, 0, 1/3)", "equivalent_wavevectors": 6, "frequency_cm-1": 69, "speed_km_per_s": 6.4, "lifetime_ps": 27, "percent_of_heat": 3.0}, {"branch": 2, "at": "q = (1/11, 0, 0)", "equivalent_wavevectors": 6, "frequency_cm-1": 25, "speed_km_per_s": 3.8, "lifetime_ps": 73, "percent_of_heat": 2.8}, {"branch": 1, "at": "q = (1/11, 0, 1/3)", "equivalent_wavevectors": 6, "frequency_cm-1": 36, "speed_km_per_s": 3.4, "lifetime_ps": 85, "percent_of_heat": 2.7}, {"branch": 3, "at": "q = (1/11, 1/11, 0)", "equivalent_wavevectors": 6, "frequency_cm-1": 81, "speed_km_per_s": 6.6, "lifetime_ps": 28, "percent_of_heat": 2.6}], "heat_capacity_weighted_anharmonic_linewidth_percent_of_frequency": 1.5, "cubic_forces_at_classical_thermal_displacements_percent_of_harmonic": 15, "four_phonon_percent_of_heat_carrying_phonons_scattering": 4, "tunnelling_percent_of_conductivity": 2}, "structure": {"cell": {"a": 5.332, "c": 14.174}, "sites": [["Sc", "3a", 0, 0, 0], ["In", "3a", 0, 0, 0.2127], ["In", "3a", 0, 0, 0.7185], ["Cr", "3a", 0, 0, 0.5075], ["O", "9b", 0.0116, 0.6329, 0.7696], ["O", "9b", 0.0216, 0.3021, 0.5993]], "relaxed_in": "r²SCAN+U (U = 1 eV on Cr)", "starting_structure": "a calculated one from the Alexandria database"}, "ground_state": {"method": "r²SCAN+U", "program": "dft", "energy_above_hull_meV_per_atom": 54, "magnetic_order": "antiferromagnetic"}, "notes_on_the_results": {"notes": ["The forces are those of the antiferromagnetic state that was calculated, at 0 K. Its spins then have less symmetry than the crystal, so the fit averages the force constants over their domains, and misses the harmonic forces by 0.4%. Heat that the spins carry is left out, and so is their scattering of phonons. That scattering would lower the lattice's part, above all where the spins are disordered. In our test at 300 K, MnF₂, MnO and MnTe, and NiO and Fe₂O₃ with a U, came out at 0.7 to 1.4 times their measured conductivities, but Cr₂O₃ at 3.4 times.", "The conductivity would be 4% higher without four-phonon scattering, and unchanged in the relaxation-time approximation.", "Our own correction for the longest sound waves, which phono3py's mesh samples poorly, gives 16% of the conductivity.", "The grains' walls are taken to scatter every phonon. The conductivity in grains includes 0.29 W/(m K) of tunnelling, which was calculated again with the walls' scattering added to the modes' widths. The values by axis within one grain include tunnelling.", "By the fitted force constants, the lowest optical mode at Γ is 145 cm⁻¹, moving the atoms mostly along c, with 87% of its kinetic energy on In (48% on In2 and 39% on In1); and the lowest mode of the waves that double the cell, at q = (0, 1/2, 1), is 103 cm⁻¹, with 75% of its kinetic energy on In (40% on In1 and 35% on In2) and 13% on O. A mode can be low because its atoms are heavy, so these shares needn't show which atom is held most loosely.", "A separate calculation of its harmonic spectrum, by frozen waves, found no imaginary mode at its own wavevectors."]}, "run_times": {"this_property": ["Drawing of randomly displaced supercells: 2 s on 4 vCPUs (AMD EPYC).", "r²SCAN+U single point, 74 runs (spin-polarised): from 16 s (60 atoms, 6 k-points) to 53 s (100 atoms, 2×2×2 k-mesh) on 16 vCPUs, summing to 36 min.", "PBEsol+U single point (20 atoms, 36 k-points, spin-polarised): 20 s on 4 vCPUs (AMD EPYC).", "PBEsol+U single point (20 atoms, 168 k-points, spin-polarised): 37 s on 16 vCPUs (AMD EPYC).", "PBEsol+U relaxation (20 atoms, 36 k-points, spin-polarised, 5 steps): 12 s on 16 vCPUs (Intel Xeon).", "PBEsol+U single point with band energies, 2 runs (20 atoms, 168 k-points, spin-polarised): 31 s (bands at 36 k-points) and 44 s (bands at 155 k-points) on 16 vCPUs (AMD EPYC).", "PBEsol+U DFPT permittivity and Born charges with their ground state (20 atoms, 64 k-points, further k-points of its own for the field's response, spin-polarised): 54 s on 16 vCPUs (AMD EPYC).", "phono3py and FourPhonon, phonon Boltzmann transport with three-phonon scattering and randomly sampled four-phonon processes, after a fit of force constants to given forces (10 atoms, 1,089 three-phonon q-points): 4.3 min on 16 vCPUs (AMD EPYC).", "Together these used 12 vCPU-hours."]}}